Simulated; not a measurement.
{"formula": "TiVZn2", "space_group": "P4/mmm", "property": "plasma frequency and Fermi velocity", "method": {"name": "r²SCAN", "program": "The DFT code and BoltzTraP2 26.3.1", "known_error": "In our tests on 28 metals, its plasma frequencies missed the measured ones by 13% in the median and were mostly too high, most of all in the magnets Fe and FeSn, at 1.7 and 2.6 times the measured."}, "notes": ["BoltzTraP2 interpolated the bands from 677 irreducible k-points. The sums over the Fermi surface are at 300 K, without spin–orbit coupling, averaged over magnetic domains. The plasma frequency is Drude's, unscreened. All electrons are taken to have one mean free path λ, which isn't calculated. Correlations that make electrons heavier are left out.", "These are the figures of the magnetic order that is given, and can change much with that order.", "The remaining notes are on the crystal's structure and ground state.", "r²SCAN can give a metal moments that are too large, or that the real one lacks, and can choose the wrong order."], "caution": "The crystal's structure or ground state is in some doubt; see the notes after the results.", "values": {"plasma_frequency_eV": 3.09, "rms_fermi_velocity_1e5_m_per_s": 2.91, "resistivity_times_mean_free_path_1e-16_ohm_m2": 16.9, "lowest_plasma_frequency_eV": 1.99, "highest_plasma_frequency_eV": 3.51, "resistivity_times_mean_free_path_along_best_axis_1e-16_ohm_m2": 13.3, "resistivity_times_mean_free_path_along_worst_axis_1e-16_ohm_m2": 36.3}, "structure": {"cell": {"a": 3.829, "c": 3.969}, "sites": [["Ti", "1a", 0, 0, 0], ["V", "1c", 0.5, 0.5, 0], ["Zn", "2e", 0, 0.5, 0.5]], "relaxed_in": "r²SCAN", "starting_structure": "a calculated one from the Alexandria database"}, "ground_state": {"method": "r²SCAN", "program": "dft", "energy_above_hull_meV_per_atom": 60, "magnetic_order": "antiferromagnetic"}, "notes_on_the_results": {"notes": ["The plasma frequency is 3.51 eV in the ab plane and 1.99 along c, with a root mean square of 3.09. On their own k-mesh, these sums have 0.63 states per eV and atom at the Fermi level.", "The resistivity times λ is 13.3 × 10⁻¹⁶ Ω m² in the ab plane and 36.3 along c, with a harmonic mean of 16.9.", "The remaining notes are on the crystal's structure and ground state.", "In its magnetic order, a distortion strains the crystal by up to 1.0%, which is averaged out in the structure that is given."]}, "run_times": {"this_property": ["r²SCAN single point with band energies, 5 runs (8 atoms, 12×12×12 k-mesh, spin-polarised): from 22 s (bands at 320 k-points) to 33 s (bands at 677 k-points) on 16 vCPUs (AMD EPYC), summing to 2.3 min.", "BoltzTraP2, band interpolation and Boltzmann transport, 3 runs (8 atoms): from 7 s (12 bands, 102 irreducible k-points) to 10 s (14 bands, 677 irreducible k-points) on 4 vCPUs (AMD EPYC), summing to 24 s.", "Together these used 38 vCPU-minutes."]}}